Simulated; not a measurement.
{"formula": "C24H26Cl14N4Si", "space_group": "C2/m", "property": "spin–orbit splittings at the band edges", "method": {"name": "r²SCAN with spin–orbit coupling", "program": "dft", "known_error": "In our tests on 11 semiconductors with no atom heavier than tellurium, r²SCAN's split-off energies were typically 5% under the measured ones (in Carrier and Wei, arXiv:cond-mat/0403409), while its gaps are usually too narrow, and its spin splittings have had only one test against measurement (Sakano et al., arXiv:1205.3005)."}, "notes": ["The bands, and so the gap, were made self-consistent with spin–orbit coupling, with no atom moved.", "The crystal has an inversion, which with time reversal keeps every level twofold, so no band's spins are split.", "Coordinates of k are in the reciprocal axes of the conventional cell.", "The remaining notes are on the crystal's structure and ground state.", "In a crystal of molecules, the gap in r²SCAN+rVV10 was typically 35 to 45% narrower than by G₀W₀ in our tests."], "structure": {"cell": {"a": 10.425, "b": 14.852, "c": 12.056, "beta": 100.97}, "sites": [["N", "4g", 0, 0.1326, 0], ["N", "4i", 0.1321, 0, 0.1411], ["H", "4g", 0, 0.3917, 0], ["H", "4i", -0.0102, 0, 0.2391], ["H", "4i", 0.1047, 0, 0.9331], ["H", "4i", 0.151, 0, 0.4219], ["H", "4i", 0.2843, 0, 0.0527], ["H", "4i", 0.3889, 0, 0.4154], ["H", "4i", 0.4574, 0, 0.2263], ["H", "8j", 0.15, 0.3051, 0.8997], ["H", "8j", 0.1461, 0.1372, 0.906], ["H", "8j", 0.1878, 0.3813, 0.2554], ["Si", "2a", 0, 0, 0], ["C", "4g", 0, 0.3188, 0], ["C", "4i", 0.0944, 0, 0.2417], ["C", "4i", 0.1843, 0, 0.3421], ["C", "4i", 0.2602, 0, 0.1367], ["C", "4i", 0.3166, 0, 0.338], ["C", "4i", 0.3553, 0, 0.234], ["C", "8j", 0.082, 0.1781, 0.9467], ["C", "8j", 0.0838, 0.2711, 0.9448], ["C", "8j", 0.2203, 0.3338, 0.3244], ["Cl", "4i", 0.3373, 0, 0.859], ["Cl", "8j", 0.1129, 0.1437, 0.6207], ["Cl", "8j", 0.124, 0.3504, 0.4289], ["Cl", "8j", 0.2009, 0.2221, 0.2715]], "relaxed_in": "r²SCAN+rVV10", "starting_structure": "a measured one from the Crystallography Open Database"}, "values": {"r²SCAN_gap_without_the_coupling_eV": 2.93, "r²SCAN_gap_with_the_coupling_eV": 2.92, "valence_top_at": "zone-boundary point k = (0.5, 0.5, −0.5)", "conduction_bottom_at": "zone-boundary point k = (0.5, 0.5, 0)", "valence_spin_splitting_meV": 0, "valence_spin_splitting_coefficient_α_eV_Å": 0, "conduction_spin_splitting_meV": 0, "conduction_spin_splitting_coefficient_α_eV_Å": 0}, "ground_state": {"method": "r²SCAN+rVV10", "program": "dft", "energy_above_hull_meV_per_atom": 312, "magnetic_order": "none"}, "notes_on_the_results": {"notes": ["Without the coupling, neither edge is a threefold level that lies clear of the other bands, so no split-off energy is given."]}, "run_times": {"this_property": ["r²SCAN single point, 2 runs (69 atoms): 9 s (12 k-points) and 36 s (45 k-points) on 16 vCPUs (Intel Xeon).", "r²SCAN single point with band energies, 2 runs (69 atoms, 12 k-points): 37 s (bands at 31 k-points) and 73 s (bands at 58 k-points) on 16 vCPUs (Intel Xeon).", "r²SCAN+SOC single point with band energies (69 atoms, 12 k-points, with a search for the band edges over many further k-points): 77 s on 16 vCPUs (Intel Xeon).", "Together these used 62 vCPU-minutes."]}}